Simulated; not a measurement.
{"formula": "C18H10Br2N2O2S", "space_group": "C2/c", "property": "refractive index and optical absorption", "method": {"name": "r²SCAN+rVV10 by independent particles, moved to HSE06's gap, without excitons, local fields, phonons or spin–orbit coupling", "program": "dft", "known_error": "In our tests on three crystals of molecules or rare-gas atoms the refractive index was 6 to 9% too high, partly because their relaxed cells are denser than the measured ones."}, "notes": ["Local fields, which are strong in a molecule or a molecular ion, would lower the index most along its bonds, and can halve the birefringence, though they hardly changed a carbonate's.", "The onsets rest on HSE06's gap, which is too narrow in such crystals, and leave out excitons, which lower a real edge and so take back much of that error, or reverse it. In our two tests, that gap lay 0.3 and 0.4 eV above the measured edge of absorption.", "Coordinates of k are in the reciprocal axes of the conventional cell.", "The remaining notes are on the crystal's structure and ground state.", "In a crystal of molecules, the gap in r²SCAN+rVV10 was typically 35 to 45% narrower than by G₀W₀ in our tests."], "values": {"refractive_index_at_long_wavelengths": 1.95, "electronic_permittivity": 3.82, "refractive_index_at_589_nm": 2.06, "refractive_index_at_589_nm_by_polarisation": {"along b": 1.86, "at 21° from c": 1.86, "at 55° from a": 2.41}, "birefringence_at_long_wavelengths": 0.463, "birefringence_at_589_nm": 0.552, "abbe_number": 11, "onset_of_direct_absorption_at_1_per_μm_eV": 3.17, "onset_above_band_gap_eV": 0.02, "onset_of_direct_absorption_at_10_per_μm_eV": 3.29, "direct_absorption_at_589_nm_per_μm": 0, "efficiency_of_an_ideal_solar_cell_0.5_μm_thick_by_direct_absorption_percent": 3.0}, "structure": {"cell": {"a": 22.028, "b": 4.904, "c": 17.46, "beta": 123.81}, "sites": [["C", "8f", 0.0146, 0.1995, 0.4411], ["C", "8f", 0.0255, 0.0719, 0.6933], ["C", "8f", 0.0287, -0.0016, 0.3953], ["C", "8f", 0.0956, 0.0531, 0.2372], ["C", "8f", 0.1021, 0.2615, 0.1846], ["C", "8f", 0.1575, 0.0107, 0.8255], ["C", "8f", 0.168, 0.4087, 0.2245], ["C", "8f", 0.221, 0.133, 0.3595], ["C", "8f", 0.2269, 0.3493, 0.3111], ["H", "8f", 0.0566, 0.2587, 0.5112], ["H", "8f", 0.082, 0.0964, 0.93], ["H", "8f", 0.1555, 0.1751, 0.8651], ["H", "8f", 0.1702, 0.4296, 0.6839], ["H", "8f", 0.2229, 0.0346, 0.6582], ["O", "8f", 0.0632, 0.4514, 0.8202], ["N", "8f", 0.0476, 0.3307, 0.0974], ["S", "4e", 0, 0.6983, 0.25], ["Br", "8f", 0.1943, 0.4619, 0.5245]], "relaxed_in": "r²SCAN+rVV10", "starting_structure": "a measured one from the Crystallography Open Database"}, "ground_state": {"method": "r²SCAN+rVV10", "program": "dft", "energy_above_hull_meV_per_atom": 338, "magnetic_order": "none"}, "notes_on_the_results": {"notes": ["Every transition is moved up by 0.66 eV, which makes the least direct gap 3.17 eV, as in HSE06. That is also its band gap, to within 0.02 eV.", "The transition across r²SCAN+rVV10's least direct gap, at a point near k = (1, 0.46, 0), is weak: its Kane energy 2|p|²/m is 0.42 eV, as a mean over polarisations. The first transition at that point whose mean Kane energy is 1 eV or more lies 0.74 eV higher.", "Some polarisation reaches 1 per μm at 3.17 eV, and at 3.26 eV all of them do, a spread of 0.09 eV. The first polarisation lies at 19° from a and the last at 13° from c, 88° apart.", "Up to 10 eV, the mean ε₂, smoothed by 0.1 eV, has 6 peaks, of which the lowest in energy and the most prominent are 2.2 at 3.5 eV, 3.8 at 4.1 eV, 5.1 at 5.0 eV and 2.7 at 9.3 eV.", "Sunlight (AM1.5G) offers 1.2 mA/cm² above the band gap of 3.16 eV, of which a film 500 nm thick on a mirror, with no reflection at its front, absorbs 1.1. With only the radiative loss of a perfect absorber with that gap, a film's efficiency would be 3.0%."]}, "run_times": {"this_property": ["HSE06 single point with band energies (70 atoms, 12 k-points, bands at 7 k-points): 43 s on 32 vCPUs (Intel Xeon).", "r²SCAN+rVV10 single point with independent-particle optics (70 atoms, 36 k-points, 305 bands, k·p interpolation between the k-points): 2.5 min on 16 vCPUs (Intel Xeon).", "r²SCAN+rVV10 single point with independent-particle optics (70 atoms, 36 k-points, 1 k-point for the optics, 101 empty bands): 59 s on 16 vCPUs (Intel Xeon).", "Together these used 78 vCPU-minutes."]}}